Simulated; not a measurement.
{"formula": "LiZnRhF6", "space_group": "P4_2nm", "property": "Bader charges", "method": {"name": "r²SCAN, with Bader's analysis of the density", "program": "our DFT code", "known_error": "In our tests on over 100 crystals, our DFT code's and VASP's mean charges of an element differed by 0.01 e in the median, and by about 0.3 e at most, in perchlorates, where our DFT code's match a calculation with all the electrons."}, "notes": ["A Bader charge is not an oxidation state: in a salt it's usually smaller, and in an alloy it also counts how the atoms share the space.", "Our own script averages the atoms' charges, and gives any maximum of the density on a bond between two like atoms of a non-metal or metalloid to those atoms.", "The remaining notes are on the crystal's structure and ground state.", "In our tests on compounds of Rh, Ir, Pd, Pt or Au with oxygen or a halogen, the gap in r²SCAN was typically 30 to 50% narrower than HSE06's, which may itself be too wide."], "structure": {"cell": {"a": 4.661, "c": 9.249}, "sites": [["Li", "2a", 0, 0, 0], ["Zn", "2a", 0, 0, 0.3302], ["Rh", "2a", 0, 0, 0.6661], ["F", "4c", 0.1945, 0.1945, 0.5022], ["F", "4c", 0.1944, 0.1944, 0.8304], ["F", "4c", 0.1991, 0.1991, 0.1648]], "relaxed_in": "r²SCAN", "starting_structure": "a calculated one from the Materials Project"}, "values": {"mean_charges_e": {"Li": 0.92, "Zn": 1.54, "Rh": 1.69, "F": -0.69}, "mean_basin_volumes_Å3": {"Li": 2.9, "Zn": 8.6, "Rh": 12.0, "F": 12.8}}, "ground_state": {"method": "r²SCAN", "program": "our DFT code", "energy_above_hull_meV_per_atom": 0, "magnetic_order": "none"}, "run_times": {"this_property": ["Our DFT code, r²SCAN single point with Bader charges (18 atoms, 192 k-points): 28 s on 4 vCPUs (Intel Xeon)."]}}